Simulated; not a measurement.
{"fragment": "CH2C(CH2)N", "formula": "C3H4N", "face": "NiSi(111)", "about": "Part of a network of reactions for the thermal atomic layer deposition of NiSi on itself. The slab was cut from the crystal at rev-vdW-DF2's lattice (a = 5.156, b = 3.364, c = 5.600 Å), and is 8.2 Å thick, with its lowest 57% of atoms held and Ni and Si outermost. In rev-vdW-DF2 it had the lowest surface energy, by only 1 to 3%, of 39 endings of 9 low-index faces that aren't polar, each in its smallest cell, at chemical potentials midway between those of the film's equilibria with its two neighbouring solids. In rev-vdW-DF2's tests of this slab with Cl, CO and an adatom, a finer k-mesh than the energies' moved an energy of adsorption by up to 0.01 eV (0.8%), a wider cell (where the site was the same) by 0.009 eV (0.7%), and more held layers by 0.03 eV (2.3%), where the percentages are of those energies' mean size.", "method": "Plane-wave PAW DFT. rev-vdW-DF2 made the structures and vibrations, from starts that learned potentials proposed, and r²SCAN+rVV10, optB88-vdW and RPBE are single points on those structures. optB88-vdW is close kin to rev-vdW-DF2, so their agreement shows little, and RPBE has no dispersion, so it binds large fragments too weakly. A star marks what is adsorbed. Each fragment is alone in its cell on a clean face, where a film that grows is crowded and rough. Energies are electronic, with no zero-point energy unless they say so. The slab is Ni42Si48, with its lowest 51 atoms held, in a cell of 1.16 nm² by 25 Å, with a dipole correction. Its k-mesh is 2×2 shifted for structures and 3×3 shifted for energies, which are extrapolated from a Gaussian smearing of 0.2 eV. Each energy had a search for lower electronic states. rev-vdW-DF2's also tested for a magnet, and the other methods have spin only where it found one. Free molecules and solids were relaxed in rev-vdW-DF2 too, in cells and meshes of their own, and each method has one cutoff for them and the slab. Atoms count as bonded within 1.22 times the sum of their covalent radii plus 0.1 Å, and hollows of different stacking aren't told apart. Wavenumbers are with the slab held still, so by the reduced mass the stretch of a bond to one of its atoms is too low, by up to about half where that atom is much the lighter.", "search": "The learned potential PET-MAD relaxed 112 starts, which were made by docking it at random sites. It then tried 64 changes to the lowest. Another learned potential relaxed 144 more starts. DFT relaxed 2 of the proposed structures.", "known_errors": ["Against 9 binding energies of H, O and small molecules on Ru, Rh and Ir, derived from measurements, the mean absolute error was 0.33 eV (29% of the mean size) in rev-vdW-DF2, 0.49 (43%) in r²SCAN+rVV10, 0.33 (29%) in optB88-vdW and 0.29 (25%) in RPBE. In rev-vdW-DF2, all of them were too strong. RPBE's error is mostly that of NH₃ and two alkanes, which it binds too weakly or not at all. In rev-vdW-DF2, 7 differences between them of over 0.2 eV (0.61 on average) were 25% off, and 100% had the right sign. So rev-vdW-DF2 missed our pass mark (0.2 eV and 25%, with differences under 50% off and 85% right in sign). Trends between faces are barely tested. No measured case had a halogen, a precursor or a large ligand, or was on Mo or a compound.", "A random 75 early fragments were searched again, about three times as hard and from another seed. In rev-vdW-DF2 that found a state over 0.1 eV lower (3% of a mean formation energy) in 6 of them, by at most 0.8 eV. The larger ones among them had had about 50 to 65 starts on PET-MAD, where later ones have 112."], "first_starts_that_became_something_else_on_PET-MAD": {"cyclo[C(CH2)CH2N]*": 8, "cyclo[C(N)CH2CH2]*": 3}, "formation_energy_eV": {"reaction": "3 CH4(g) + NH3(g) → CH2C(CH2)N* + 5.5 H2(g)", "rev-vdW-DF2": 2.02, "r²SCAN+rVV10": 2.09, "optB88-vdW": 1.95, "RPBE": 3.44, "range": "1.49 eV, 63% of their mean size (0.14 eV without RPBE)", "signs": "agree"}, "in_rev-vdW-DF2": {"bonded": "C to 1 Si (×2); N to 1 Ni and 1 Si", "bonds_to_the_slab_Å": {"C1–Si(s)": [1.97], "C5–Si(s)": [1.97], "N8–Si(s)": [1.76], "N8–Ni(s)": [1.96]}, "own_bonds_Å": {"C1–H2": 1.1, "C1–H3": 1.1, "C1–C4": 1.47, "C4–C5": 1.48, "C5–H6": 1.1, "C5–H7": 1.1, "C4–N8": 1.31}, "bader_charge_e": -1.96, "bader_charges_e": {"C1": -0.56, "H2": 0.02, "H3": 0.04, "C4": 0.59, "C5": -0.57, "H6": 0.04, "H7": 0.03, "N8": -1.57}, "work_function_eV": {"clean": 4.92, "with_it": 4.4}, "d_band_centre_of_the_bonded_atoms_when_clean_eV": -2.02, "largest_move_of_a_slab_atom_Å": 0.97, "poses_and_their_eV_above_it_on_the_structures_mesh": [["C to 1 Si (×2); N to 1 Ni and 1 Si", 0.0], ["C to 1 Si (×2); N to 1 Ni and 1 Si", 0.33]], "structure_Å": "C1 0.00 0.00 1.75; H2 0.77 0.42 2.41; H3 -1.01 0.25 2.11; C4 0.15 -1.44 1.49; C5 1.45 -2.10 1.75; H6 1.32 -3.15 2.06; H7 2.07 -1.57 2.48; N8 -0.81 -2.05 0.83; Si(s) 0.15 0.77 -0.06; Si(s) 2.35 -2.21 0.00; Si(s) -0.80 -3.47 -0.20; Ni(s) -2.34 -1.40 -0.20"}, "notes_on_the_results": {"doubts": ["It moves an atom of the slab by 0.97 Å, so it doesn't simply lie on the face as that was cut."]}, "run_times": ["a search for a fragment's poses with the learned potential PET-MAD (98 atoms): 498 s on 16 vCPUs (AMD EPYC).", "relaxations with a learned potential, and not DFT (98 atoms): 15 s on one shared H100.", "rev-vdW-DF2 relaxation of a slab, 3 runs (90 to 98 atoms): 40 to 89 s each on 16 vCPUs (AMD EPYC).", "rev-vdW-DF2 single point on a slab, with a search for lower electronic states, 3 runs (90 to 98 atoms): 27 to 369 s each on 16 vCPUs (AMD EPYC, Intel Xeon).", "r²SCAN+rVV10 single point on a slab, with a search for lower electronic states, 2 runs (90 to 98 atoms): 126 to 138 s each on 16 vCPUs (AMD EPYC).", "optB88-vdW single point on a slab, with a search for lower electronic states, 2 runs (90 to 98 atoms): 44 to 49 s each on 16 vCPUs (AMD EPYC).", "RPBE single point on a slab, with a search for lower electronic states, 2 runs (90 to 98 atoms): 29 to 107 s each on 16 vCPUs (AMD EPYC).", "rev-vdW-DF2 force constants of an adsorbate by finite differences in the DFT code, 2 runs (98 atoms): 407 to 508 s each on 16 vCPUs (AMD EPYC, Intel Xeon)."]}